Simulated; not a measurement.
{"formula": "CuSO4", "space_group": "Pnma", "property": "relaxed structure and ground state", "method": {"name": "PBEsol", "program": "dft", "in_general": "The crystal is relaxed with density functional theory in a plane-wave PAW code, using PBEsol, a GGA functional, with spin. DFT starts from a learned potential's guess (PET-MAD or PET-OMat) where that lies near the starting structure, and from the starting structure too where the guess goes far. A few collinear magnetic orders are tried wherever a moment survives, and the relaxation keeps the starting symmetry unless such an order lowers it. All this is at 0 K, for perfectly ordered crystals, without zero-point energy, spin–orbit coupling, a Hubbard U or long-range dispersion forces."}, "caution": "Some of these results are doubtful; see the notes after them.", "values": {"volume_Å3_per_atom": 11.41, "density_g_per_cm3": 3.87, "formation_energy_eV_per_atom": -1.123, "band_gap_eV": 0.38, "least_direct_gap_eV": 0.51, "magnetic_order": "antiferromagnetic", "net_spin_moment_μB_per_formula_unit": 0.0, "largest_atomic_spin_moment_μB": 0.55}, "structure": {"cell": {"a": 8.351, "b": 6.659, "c": 4.923}, "sites": [["Cu", "4a", 0, 0, 0], ["S", "4c", 0.1841, 0.25, 0.4436], ["O", "4c", 0.13, 0.25, 0.7252], ["O", "4c", 0.3694, 0.25, 0.4308], ["O", "8d", 0.1351, 0.0635, 0.3021]], "relaxed_in": "PBEsol", "starting_structure": "a measured one from the Crystallography Open Database", "before_relaxation": {"space_group": "Pnma", "cell": {"a": 8.409, "b": 6.709, "c": 4.833}, "sites": [["Cu", "4a", 0, 0, 0], ["S", "4c", 0.1836, 0.25, 0.4498], ["O", "4c", 0.1293, 0.25, 0.7353], ["O", "4c", 0.3646, 0.25, 0.4385], ["O", "8d", 0.1328, 0.0674, 0.3083]]}}, "measured": ["Measured at an unlisted temperature: a = 8.409 Å, b = 6.709 Å and c = 4.833 Å (Wildner and Giester, Mineralogy and Petrology, 1988; COD 9009830). The relaxed volume is 0.4% larger. In the measured cell, the relaxed fractional coordinates put every atom within 0.06 Å of its measured place."], "notes_on_the_results": {"notes": ["Relaxed CuSO₄: space group Pnma, 24 atoms in the primitive cell, 11.41 Å³ per atom, 3.87 g/cm³", "Neighbours: Cu has 6 O (2 at 1.91, 2 at 2.02 and 2 at 2.40 Å) [CuO₆ octahedron, uneven bonds, angles 77 to 103°]. S has 4 O (1 at 1.46, 2 at 1.48 and 1 at 1.55 Å). O1 has 1 S at 1.46 Å and 2 Cu at 2.40 Å. O2 has 1 S at 1.55 Å and 2 Cu at 2.02 Å. O3 has 1 S at 1.48 Å and 1 Cu at 1.91 Å (S–O–Cu 136°). The shortest Cu–Cu distance is 3.33 Å.", "Formation energy: −1.123 eV per atom, from fcc Cu (space group Fm-3m), orthorhombic S₈ (space group Fddd) and O₂ molecules.", "Magnetism: antiferromagnetic, with no net moment. Spins are opposed in all of the Cu–Cu pairs at 3.33 Å. The spins form alternating (010) layers, 3.3 Å apart. The moments within atomic spheres, whose radii are about 0.4 of each atom's shortest bond and so grow with it, are Cu ±0.55 μB.", "This is the lowest state found from 16 collinear starts. On the structure relaxed from parallel spins, rougher runs with fewer k-points give the states these energies in meV per Cu, by the share of Cu–Cu pairs that are opposed: all at 3.31 Å, half at 4.86 Å and all at 4.89 Å, −32; this order (all at 3.31 Å, none at 4.86 Å and none at 4.89 Å), −32; all at 3.31 Å, half at 4.86 Å and none at 4.89 Å, −28; all at 3.31 Å, all at 4.86 Å and none at 4.89 Å, −23; parallel, 0. With each relaxed and with the full k-points, this state lies 36 meV per Cu below parallel spins. The order that is lowest in the list has no final run to set against this one, so the pattern of the opposed spins is in doubt. The list leaves out further states, from −23 up. In the list, the state at 0 is a metal.", "Band gap (PBEsol): 0.38 eV, indirect, from Γ to the zone-boundary point k = (0, 0.5, 0). The least direct gap is 0.51 eV, at a point near k = (0.24, 0.25, 0.01). Here k is in the reciprocal axes of the conventional cell."], "on_the_method": {"caveats": ["The order that is lowest in the list has no final run to set against this one, so the pattern of the opposed spins is in doubt."]}}, "run_times": {"this_calculation": ["PBEsol single point, 7 runs (24 atoms): from 7 s (72 k-points, light settings) to 31 s (90 k-points, spin-polarised, light settings) on 4 vCPUs (AMD EPYC), summing to 2.6 min.", "PBEsol single point, 16 runs (spin-polarised): from 7 s (24 atoms, 72 k-points, light settings) to 49 s (48 atoms, 48 k-points, light settings) on 16 vCPUs, summing to 5.5 min.", "PBEsol relaxation, 2 runs (24 atoms, spin-polarised, 8 steps): 81 s (72 k-points) and 89 s (144 k-points) on 16 vCPUs (AMD EPYC).", "PBEsol single point with band energies, 3 runs (24 atoms, 144 k-points, spin-polarised): from 16 s (bands at 30 k-points) to 40 s (bands at 49 k-points) on 16 vCPUs, summing to 85 s.", "Together these used 2.8 vCPU-hours."]}}